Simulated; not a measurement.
{"formula": "CoNi2As4", "space_group": "C2/m", "property": "orbital make-up of the electronic states", "method": {"name": "r²SCAN, with Löwdin's projections of the states", "program": "our DFT code", "known_error": "In our tests on 61 crystals, our DFT code and VASP agreed within 0.05 eV on a centre and 1 point on a share nine times in ten, but another choice of orbitals often changes a share by 10 to 60% of itself, and typically moves a centre by 0.1 eV, or by 0.3 for an early metal's d and 0.7 for a metal's p."}, "notes": ["Our DFT code projects the states on free atoms' orbitals, made orthogonal by Löwdin's method, and our own script averages over energy, so counts and shares are approximate.", "A shell's centre is the mean energy of the middle 80% of its filled states, over all its element's atoms, and its marks are the means around their 10% and 90% points. Its count includes its share of the bonds, so a formally empty shell has one too.", "Energies are from the Fermi level, and states are counted down to −12 eV, or −17 for As 4s and As 4p. A shell may have gaps between its marks, so its centre is a mean and needn't be a level. Weight in a distant band can pull a mark far out, and the centre too.", "Densities of states are of both spins, and are converged to about 5%, except beside narrow peaks and in dips. Those at the Fermi level are averaged over about 0.1 eV, so beside a steep edge they take in its tail.", "The rest of the states lies in shells that aren't named, such as most elements' outer s, or in no orbital, as between the atoms. Most metals' empty p shells aren't projected on, so their neighbours' counts and shares take in part of that weight.", "The remaining notes are on the crystal's structure and ground state.", "r²SCAN puts the magnetic metals Cr, Fe and Co too low in energy beside many of their compounds, so one that has been made can seem unstable, most of all where that element is among its competing phases."], "structure": {"cell": {"a": 11.139, "b": 3.566, "c": 6.004, "beta": 119.51}, "sites": [["Co", "2a", 0, 0, 0], ["Ni", "4i", 0.264, 0, 0.2841], ["As", "4i", 0.1078, 0, 0.4558], ["As", "4i", 0.3688, 0, 0.0236]], "relaxed_in": "r²SCAN", "starting_structure": "a calculated one from the Alexandria database"}, "values": {"filled_shells": {"Co 3d": {"electrons_per_atom": 8.0, "centre_eV": -2.14, "lower_mark_eV": -4.4, "upper_mark_eV": -0.8}, "Ni 3d": {"electrons_per_atom": 8.8, "centre_eV": -2.54, "lower_mark_eV": -4.3, "upper_mark_eV": -1.2}, "As 4s": {"electrons_per_atom": 1.7, "centre_eV": -11.43, "lower_mark_eV": -13.4, "upper_mark_eV": -6.3}, "As 4p": {"electrons_per_atom": 3.5, "centre_eV": -4.01, "lower_mark_eV": -7.4, "upper_mark_eV": -1.1}}, "states_at_the_fermi_level_per_eV_per_atom": 0.39, "mean_states_per_eV_per_atom_in_ranges_from_the_fermi_level": {"−1.5 to 0 eV": 0.7, "−0.3 to 0 eV": 0.4, "0 to 0.3 eV": 0.44, "0 to 1.5 eV": 0.44}, "shares_at_the_fermi_level_percent": {"As 4p": 42, "Ni 3d": 27, "Co 3d": 23, "As 4s": 5, "the rest": 4}, "states_at_the_fermi_level_per_eV_per_atom_of_its_element": {"Co 3d": 0.63, "Ni 3d": 0.38, "As 4s": 0.031, "As 4p": 0.29}}, "ground_state": {"method": "r²SCAN", "program": "our DFT code", "energy_above_hull_meV_per_atom": 69, "magnetic_order": "none"}, "notes_on_the_results": {"notes": ["Within 1.5 eV of the Fermi level the density of states, per eV and atom and averaged over about 0.1 eV, is highest (1.35) at −1.40 eV. Within 1.5 eV of the Fermi level it is lowest (0.38) at −0.10 eV."]}, "run_times": {"this_property": ["Our DFT code, r²SCAN single point with density of states (7 atoms, 847 k-points, 5,200-point k-mesh for the density of states): 27 s on 16 vCPUs (AMD EPYC)."]}}